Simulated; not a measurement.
{"formula": "Ge3Ir2Se3", "space_group": "R-3", "property": "refractive index and optical absorption", "method": {"name": "r²SCAN by independent particles, moved to HSE06's gap, without excitons, local fields, phonons or spin–orbit coupling", "program": "dft", "known_error": "In our tests on 54 crystals with direct gaps over 1.2 eV, it missed the refractive index measured below the gap by 3% on average, while Abbe numbers were about a quarter too high, and absorption near the edge was often only half the measured."}, "notes": ["If p, d or f levels of Ir form a band edge, spin–orbit coupling mixes them, which can shrink the spread between polarisations.", "The onsets share the error of HSE06's gap. In our tests on nine compounds of Pd, Pt or Ir without moments, none an oxide, fluoride or chloride, HSE06 missed the measured gap by 0.3 eV on average, either way."], "caution": "Some of these results are doubtful; see the notes after them.", "structure": {"cell": {"a": 12.154, "c": 14.968}, "sites": [["Ge", "18f", 0.01, 0.1718, 0.3402], ["Ge", "18f", 0.0614, 0.6048, 0.6069], ["Ir", "6c", 0, 0, 0.2532], ["Ir", "18f", 0.001, 0.4974, 0.749], ["Se", "18f", 0.0241, 0.187, 0.8344], ["Se", "18f", 0.051, 0.5965, 0.0967]], "relaxed_in": "r²SCAN", "starting_structure": "a calculated one from the Materials Project"}, "values": {"refractive_index_at_long_wavelengths": 3.55, "electronic_permittivity": 12.6, "refractive_index_at_589_nm": 4.08, "refractive_index_at_589_nm_by_polarisation": {"across c": 4.07, "along c": 4.1}, "birefringence_at_long_wavelengths": 0.003, "birefringence_at_589_nm": 0.024, "abbe_number": null, "onset_of_direct_absorption_at_1_per_μm_eV": 1.52, "onset_above_band_gap_eV": 0.11, "onset_of_direct_absorption_at_10_per_μm_eV": 2.5, "direct_absorption_at_589_nm_per_μm": 4.9, "efficiency_of_an_ideal_solar_cell_0.5_μm_thick_by_direct_absorption_percent": 29.3}, "ground_state": {"method": "r²SCAN", "program": "dft", "energy_above_hull_meV_per_atom": 0, "magnetic_order": "none"}, "notes_on_the_results": {"notes": ["Every transition is moved up by 0.41 eV, which makes the least direct gap 1.40 eV, as in HSE06. That is also its band gap.", "The transition across r²SCAN's least direct gap, at Γ, is allowed: its Kane energy 2|p|²/m is 3.42 eV, as a mean over polarisations (5.1 across c and 0.00 along c). That is summed over the 2 transitions within about 0.03 eV of the lowest. Another strong transition lies only 0.15 eV higher, and isn't counted.", "Some polarisation reaches 1 per μm at 1.46 eV, and at 1.58 eV all of them do, a spread of 0.12 eV. By axis, it is first reached at 1.46 eV across c and 1.58 eV along c.", "Up to 8 eV, the mean ε₂, smoothed, has a peak of 22 at 4.0 eV.", "Light of 589 nm lies above the direct gap, so the index there is the real part of a complex one, which we haven't tested and which can change fast with the wavelength. The mean index rises by 0.5102 from 656 to 486 nm, for an Abbe number of 6.0, which doesn't count, since the crystal absorbs at or near those wavelengths.", "Sunlight (AM1.5G) offers 32.7 mA/cm² above the band gap of 1.40 eV, of which a film 500 nm thick on a mirror, with no reflection at its front, absorbs 28.9. With only the radiative loss of a perfect absorber with that gap, a film's efficiency would be 29.3%.", "The remaining notes are on the crystal's structure and ground state.", "At its size, the gap in r²SCAN is typically 20 to 40% too narrow, by our tests, and can be under half the real one."]}, "run_times": {"this_property": ["HSE06 single point with band energies (32 atoms, 32 k-points, bands at 1 k-point): 59 s on 32 vCPUs (AMD EPYC).", "HSE06 single point (32 atoms, 32 k-points): 1.9 min on 32 vCPUs (AMD EPYC).", "r²SCAN single point with independent-particle optics, 2 runs (32 atoms, 54 k-points): 38 s (1 k-point for the optics, 85 empty bands) and 62 min (163 empty bands) on 16 vCPUs (AMD EPYC).", "Together these used 18 vCPU-hours."]}}